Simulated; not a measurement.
{"formula": "Sr2MgIn12", "space_group": "P4/nbm", "property": "relaxed structure and formation energy", "method": {"name": "r²SCAN", "program": "dft", "known_error": "On alloys and other crystals with few anions or none in our tests, it missed measured formation enthalpies by 0.05 eV per atom and volumes by 1.5% on average. Its competing phases and elements may have used any of our builds. Put on one zero, their energies agreed within 0.13 meV per atom in nine of ten, but about one magnetic run in fifty ended in another state."}, "notes": ["A learned potential took the relaxation's first steps, and DFT finished it. No distortion of lower symmetry was looked for, except any that an order of spins or orbitals brings, so the crystal may be unstable against one.", "The hull is built from a list of measured and predicted phases of these elements, in the same method. Most of those were relaxed by a learned potential and then loosely by DFT, which in a few left the potential's cell as it was.", "The states at the Fermi level are averaged over about 0.1 eV.", "A label such as In1 counts that element's sites, in the structure's order.", "The formation energy is relative to fcc Sr (ferromagnetic in r²SCAN, unlike the real metal; the moments lower that metal by about 8 meV per Sr atom), hcp Mg and tetragonal In.", "Our list of phases has no other structure of this formula, so none was compared."], "structure": {"origin_choice": 2, "cell": {"a": 6.988, "c": 17.382}, "sites": [["Sr", "4h", 0.75, 0.25, 0.2469], ["Mg", "2c", 0.75, 0.25, 0], ["In", "4g", 0.25, 0.25, 0.1842], ["In", "4g", 0.25, 0.25, 0.346], ["In", "8m", 0.0002, 0.9998, 0.0895], ["In", "8m", 0.0819, 0.9181, 0.5699]], "relaxed_in": "r²SCAN", "before_relaxation": {"source": "a calculated one from the Alexandria database", "space_group": "P4/nbm", "origin_choice": 2, "cell": {"a": 7.048, "c": 17.555}, "sites": [["Sr", "4h", 0.75, 0.25, 0.245], ["Mg", "2c", 0.75, 0.25, 0], ["In", "4g", 0.25, 0.25, 0.1856], ["In", "4g", 0.25, 0.25, 0.3474], ["In", "8m", 0.0001, 0.9999, 0.0897], ["In", "8m", 0.084, 0.916, 0.5692]]}}, "values": {"formation_energy_eV_per_atom": -0.277, "energy_above_hull_meV_per_atom": 19, "cohesive_energy_eV_per_atom": 2.55, "band_gap_eV": 0.0, "states_at_fermi_level_per_eV_per_atom": 0.21, "unenhanced_sommerfeld_coefficient_mJ_per_K2_per_mol_of_atoms": 0.5, "density_g_per_cm3": 6.17, "volume_Å3_per_atom": 28.3, "magnetic_order": "none", "dimensions_of_bonding": 3, "is_polar": false, "nearest_neighbours_Å": {"In–In": 2.81, "Mg–In": 2.92, "Sr–In": 3.59}, "neighbours": {"Sr": "14 In at 3.59 to 3.90 Å", "Mg": "8 In at 2.92 Å [cube]", "In1": "5 In (1 at 2.81 and 4 at 2.97 Å) and 4 Sr at 3.66 Å", "In2": "5 In (1 at 2.81 and 4 at 2.98 Å) and 4 Sr at 3.90 Å", "In3": "2 Mg at 2.92 Å, 7 In (2 at 2.97, 1 at 3.11 and 4 at 3.49 Å) and 2 Sr at 3.69 Å", "In4": "10 In at 2.92 to 3.68 Å and 1 Sr at 3.59 Å"}, "lowest_mixture_of_other_formulas": [{"formula": "SrIn4", "space_group": "I4/mmm", "share_of_atoms": 0.417, "formation_energy_eV_per_atom": -0.407, "structure_is_from": "the Materials Project"}, {"formula": "SrIn6", "space_group": "P4/nbm", "share_of_atoms": 0.35, "formation_energy_eV_per_atom": -0.297, "structure_is_from": "Alexandria"}, {"formula": "Mg2In5", "space_group": "P4/mbm", "share_of_atoms": 0.233, "formation_energy_eV_per_atom": -0.096, "structure_is_by_analogy": true}], "energy_above_that_mixture_meV_per_atom": 19}, "notes_on_the_results": {"notes": ["No moments survive from a start with parallel spins."]}, "run_times": {"relaxation_and_ground_state": ["The learned potential PET-MAD, first guess at the structure, which DFT may not use (30 atoms): 11 s on 4 vCPUs (AMD EPYC).", "r²SCAN single point, 2 runs (30 atoms): 51 s (36 k-points, light settings) and 61 s (16 k-points, spin-polarised) on 4 vCPUs (Intel Xeon).", "r²SCAN single point, 2 runs (30 atoms): 16 s (36 k-points, spin-polarised, light settings) and 28 s (100 k-points) on 16 vCPUs (Intel Xeon).", "r²SCAN relaxation (30 atoms, 64 k-points, 5 steps): 29 s on 16 vCPUs (Intel Xeon).", "r²SCAN single point with band energies (30 atoms, 64 k-points, bands at 40 k-points): 17 s on 16 vCPUs (AMD EPYC).", "Together these used 32 vCPU-minutes."]}}